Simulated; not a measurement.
{"formula": "CuGa", "space_group": "Pnma", "property": "orbital make-up of the electronic states", "method": {"name": "r²SCAN, with Löwdin's projections of the states", "program": "our DFT code", "known_error": "In our tests on 61 crystals, our DFT code and VASP agreed within 0.05 eV on a centre and 1 point on a share nine times in ten, but another choice of orbitals often changes a share by 10 to 60% of itself, and typically moves a centre by 0.1 eV, or by 0.3 for an early metal's d and 0.7 for a metal's p."}, "notes": ["Our DFT code projects the states on free atoms' orbitals, made orthogonal by Löwdin's method, and our own script averages over energy, so counts and shares are approximate.", "A shell's centre is the mean energy of the middle 80% of its filled states, over all its element's atoms, and its marks are the means around their 10% and 90% points. Its count includes its share of the bonds, so a formally empty shell has one too.", "Energies are from the Fermi level, and states are counted down to −12 eV, or −17 for Ga 4s and Ga 4p. A shell may have gaps between its marks, so its centre is a mean and needn't be a level. Weight in a distant band can pull a mark far out, and the centre too.", "Densities of states are of both spins, and are converged to about 5%, except beside narrow peaks and in dips. Those at the Fermi level are averaged over about 0.1 eV, so beside a steep edge they take in its tail.", "The rest of the states lies in shells that aren't named, such as most elements' outer s, or in no orbital, as between the atoms. Most metals' empty p shells aren't projected on, so their neighbours' counts and shares take in part of that weight."], "values": {"filled_shells": {"Cu 3d": {"electrons_per_atom": 9.7, "centre_eV": -3.59, "lower_mark_eV": -4.7, "upper_mark_eV": -2.6}, "Ga 4s": {"electrons_per_atom": 1.2, "centre_eV": -6.4, "lower_mark_eV": -10.3, "upper_mark_eV": -1.3}, "Ga 4p": {"electrons_per_atom": 2.3, "centre_eV": -4.04, "lower_mark_eV": -8.7, "upper_mark_eV": -0.8}}, "states_at_the_fermi_level_per_eV_per_atom": 0.22, "mean_states_per_eV_per_atom_in_ranges_from_the_fermi_level": {"−1.5 to 0 eV": 0.32, "−0.3 to 0 eV": 0.23, "0 to 0.3 eV": 0.21, "0 to 1.5 eV": 0.22}, "shares_at_the_fermi_level_percent": {"Ga 4p": 55, "Ga 4s": 17, "Cu 3d": 16, "the rest": 11}, "states_at_the_fermi_level_per_eV_per_atom_of_its_element": {"Cu 3d": 0.07, "Ga 4s": 0.075, "Ga 4p": 0.24}}, "structure": {"cell": {"a": 6.244, "b": 2.891, "c": 6.211}, "sites": [["Cu", "4c", 0.0082, 0.25, 0.1694], ["Ga", "4c", 0.1779, 0.25, 0.558]], "relaxed_in": "r²SCAN", "starting_structure": "a calculated one from the Open Quantum Materials Database"}, "ground_state": {"method": "r²SCAN", "program": "our DFT code", "energy_above_hull_meV_per_atom": 66, "magnetic_order": "none"}, "notes_on_the_results": {"notes": ["Within 1.5 eV of the Fermi level the density of states, per eV and atom and averaged over about 0.1 eV, is highest (0.40) at −1.30 eV. Within 1.5 eV of the Fermi level it is lowest (0.17) at +0.80 eV.", "The remaining notes are on the crystal's structure and ground state.", "The crystal's relaxation began in space group P2_1/m with 8 atoms in the primitive cell, and ended within 0.03 Å of the higher symmetry of space group Pnma.", "The crystal lies 66 meV per atom above another structure of this formula, one from our own calculations in space group C2/m."]}, "run_times": {"this_property": ["Our DFT code, r²SCAN single point with density of states (8 atoms, 432 k-points, 2,783-point k-mesh for the density of states): 34 s on 16 vCPUs (Intel Xeon)."]}}